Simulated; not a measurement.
{"formula": "Cs3RbNp2Se6", "space_group": "C2/m", "property": "Mössbauer parameters", "of": {"nucleus": "237Np"}, "method": {"name": "r²SCAN+rVV10", "program": "dft", "known_error": "In our tests its isomer shifts missed 6 measured ones by 6 mm/s on average, of a range of 92."}, "notes": ["The parameters are for atoms at rest. They are calculated with harder PAW data than usual. Velocities are for the γ ray of 59.54 keV. The coupling is eQVzz, for the ground level's tabulated quadrupole moment Q of +3886 mb (Stone, IAEA, INDC(NDS)-0833, 2021).", "The isomer shift is against NpAl₂, from the density at the nucleus by a straight line that is fitted to the measured shifts of 6 sites. So few sites, of which only one is in a metal, make the known error itself unsure. The one of Np(VI) was missed by 16 mm/s when it was left out of the fit. We haven't compared this nucleus's calculated couplings with measured ones.", "Spin–orbit coupling is left out, which can move the gradients at and beside Np. In our tests it moved some heavy elements' by next to nothing, and Bi's in Bi₂Se₃ by over half.", "The gradients are those of the magnetic state, whose order, uneven filling of the orbitals or slight distortion can give a site a gradient or an asymmetry that the structure's symmetry forbids.", "The remaining notes are on the crystal's structure and ground state.", "A partly filled 5f shell has several states in r²SCAN, and a calculation can end in one that is up to 0.1 eV per atom above the lowest, with another gap and another ranking of the magnetic orders.", "The ground state's moments on neptunium are the spins alone, without the orbital moments that spin–orbit coupling brings. The real moments on neptunium, and their order, may be quite different, or they may vanish.", "r²SCAN puts the filled 5f levels of neptunium too high and the empty ones too low, so the real gap may be much wider than r²SCAN's.", "With spin–orbit coupling a gap in r²SCAN+rVV10 is usually too narrow, so it needn't be nearer the real one than the gap without.", "r²SCAN+rVV10 can choose the wrong magnetic order, or give one to a crystal that really has none."], "caution": "The crystal's structure or ground state is in some doubt; see the notes after the results.", "values": {"sites": {"Np": {"isomer_shift_mm_per_s": 1, "quadrupole_coupling_mm_per_s": null}}}, "structure": {"cell": {"a": 20.761, "b": 4.354, "c": 9.844, "beta": 107.82}, "sites": [["Cs", "2a", 0, 0, 0], ["Cs", "4i", 0.3491, 0, 0.6683], ["Rb", "2c", 0, 0, 0.5], ["Np", "4i", 0.3279, 0, 0.1638], ["Se", "4i", 0.1761, 0, 0.6478], ["Se", "4i", 0.1819, 0, 0.044], ["Se", "4i", 0.4629, 0, 0.2345]], "relaxed_in": "r²SCAN+rVV10", "starting_structure": "a calculated one from the Alexandria database"}, "ground_state": {"method": "r²SCAN+rVV10", "program": "dft", "energy_above_hull_meV_per_atom": 7, "magnetic_order": "antiferromagnetic"}, "notes_on_the_results": {"notes": ["At Np the calculation gives a quadrupole coupling eQVzz of +22.37 mm/s, from Vzz = +11.4 along c and η = 0.64, with Vzz in 10²¹ V/m².", "No quadrupole coupling is given as a value, since the f shell may be partly filled, and this calculation can't be relied on for which of its orbitals are filled.", "No hyperfine field is given, since at Np it usually comes mostly from the 5f electrons' orbital moment, which needs spin–orbit coupling.", "The remaining notes are on the crystal's structure and ground state.", "The ground state's band edges weren't searched for again with spin–orbit coupling, so its gap with that may be too wide."]}, "run_times": {"this_property": ["r²SCAN+rVV10 single point with electric field gradients (24 atoms, 48 k-points, spin-polarised, 800 eV cutoff): 31 min on 32 vCPUs (Intel Xeon)."]}}